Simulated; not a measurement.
{"formula": "Sc6Fe2Zn", "space_group": "Immm", "property": "magnetic ground state among collinear orders", "method": {"name": "r²SCAN", "program": "dft", "known_error": "On metals of V to Ni other than oxides and halides in our tests, it told rightly whether a magnet has a net moment or is an antiferromagnet in 82 of 96, made strong magnets' net moments 14% too large on average, and gave moments to 13 of 22 that have no magnetic order. Its competing phases and elements may have used any of our builds. Put on one zero, their energies agreed within 0.13 meV per atom in nine of ten, but about one magnetic run in fifty ended in another state."}, "notes": ["The moments are spins alone, and a site's is that within a sphere whose radius is about 0.4 of its atom's shortest bond.", "A label such as Sc1 counts that element's sites, in the structure's order.", "Moments that are too large can reverse the polarisation's sign, as they do in iron.", "r²SCAN puts the magnetic metals Cr, Fe and Co too low in energy beside many of their compounds, so one that has been made can seem unstable, most of all where that element is among its competing phases.", "In our tests r²SCAN made most magnetic metals' net moments too large, a few by over half. A weak moment can be several times too large, and even a large one may not be real."], "caution": "Some of these results are doubtful; see the notes after them.", "values": {"magnetic_order": "ferromagnetic", "kind_of_order_is_decided_in_this_method": true, "net_moment_μB_per_formula_unit": 1.88, "magnetisation_T": 0.12, "site_moments_μB": {"Sc1": -0.11, "Sc2": -0.22, "Sc3": -0.3, "Fe1": 2.27, "Fe2": 2.09}, "spin_polarisation_at_fermi_level_percent": -15, "list_of_orders": [{"order": "parallel spins", "energy_meV_per_magnetic_atom": 0}, {"order": "spins opposed in none of the Fe2–Fe2 pairs at 2.20 Å, none of the Fe1–Fe2 pairs at 3.73 Å, half at 5.61 Å and none of the Fe1–Fe1 pairs at 6.44 Å", "energy_meV_per_magnetic_atom": 16.5}, {"order": "spins opposed in none of the Fe2–Fe2 pairs at 2.20 Å, none of the Fe1–Fe2 pairs at 3.73 Å, half at 5.61 Å and all of the Fe1–Fe1 pairs at 6.44 Å", "energy_meV_per_magnetic_atom": 17.5}, {"order": "spins opposed in all of the Fe2–Fe2 pairs at 2.20 Å, none of the Fe1–Fe2 pairs at 3.73 Å, half at 5.61 Å and none of the Fe1–Fe1 pairs at 6.44 Å", "energy_meV_per_magnetic_atom": 114}]}, "structure": {"cell": {"a": 8.922, "b": 8.736, "c": 9.285}, "sites": [["Sc", "8l", 0, 0.3003, 0.241], ["Sc", "8m", 0.2081, 0, 0.1815], ["Sc", "8n", 0.2778, 0.3179, 0], ["Fe", "4g", 0, 0.1313, 0], ["Fe", "4i", 0, 0, 0.3817], ["Zn", "2b", 0, 0.5, 0.5], ["Zn", "2d", 0.5, 0, 0.5]], "relaxed_in": "r²SCAN", "starting_structure": "a calculated one from the Alexandria database"}, "ground_state": {"method": "r²SCAN", "program": "dft", "energy_above_hull_meV_per_atom": 70}, "notes_on_the_results": {"notes": ["By their coarse meshes of k-points, the list's energies can be several meV off.", "The polarisation is averaged over about 0.1 eV, and is negative since it favours the minority spin.", "The opposed moments on Sc are too small to count in the order's name, and over 0.5 μB they would make it ferrimagnetic.", "This is the lowest state found from 25 collinear starts. The list's distances and energies, per Fe, are from rougher runs with fewer k-points, on the structure relaxed from parallel spins. With the two compared states relaxed and with the full k-points, the best other state (spins opposed in none of the Fe2–Fe2 pairs at 2.20 Å, none of Fe1–Fe2 at 3.73 Å, half at 5.61 Å and all of Fe1–Fe1 at 6.44 Å) lies 12.7 meV per Fe higher. The list leaves out further states, from +28 up."]}}